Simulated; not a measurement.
{"formula": "In2Si2O7", "space_group": "C2/m", "property": "vacancy", "of": {"defect": "Si vacancy", "charge": 0}, "method": {"name": "r²SCAN supercell, relaxed in a fixed cell", "program": "dft", "known_error": "In 25 pure metals the vacancy's energy was 0.3 eV from the measured one on average and up to 1.1 eV off, and five vacancies other than O's in compounds with a gap were 0.2 to 1.1 eV too low; no alloy or metallic compound was checked, and of magnetic compounds only two oxides, whose O vacancies were 0.3 and 0.9 eV too high."}, "notes": ["Those differ slightly, which adds to the error of any difference between the runs, and can by itself fail a check.", "It is in a supercell of 88 atoms that repeats every 10.3 Å.", "In the compound the chemical potential of Si is at most its element's, and wherever it is lower, the vacancy costs less by as much.", "Only the neutral defect was calculated, though in a crystal with a gap a charged one may cost less.", "The remaining notes are on the crystal's structure and ground state.", "The gap in r²SCAN is typically 20 to 30% too narrow, by our tests."], "caution": "Some of these results are doubtful; see the notes after them.", "structure": {"cell": {"a": 6.65, "b": 8.634, "c": 4.711, "beta": 102.82}, "sites": [["In", "4g", 0, 0.3078, 0], ["Si", "4i", 0.2201, 0, 0.4101], ["O", "2c", 0, 0, 0.5], ["O", "4i", 0.3897, 0, 0.7171], ["O", "8j", 0.2348, 0.1557, 0.2186]], "relaxed_in": "r²SCAN", "starting_structure": "a measured one from the Crystallography Open Database"}, "values": {"formation_energy_with_its_atom_put_in_its_element_eV": 14.12, "element_as": "Si (space group Fd-3m)", "change_of_net_moment_muB": 0.0}, "ground_state": {"method": "r²SCAN", "program": "dft", "energy_above_hull_meV_per_atom": 0, "magnetic_order": "none"}, "notes_on_the_results": {"notes": ["With no atom moved, it would take 18.60 eV in a run without spin, and perhaps far less with spin.", "Relaxing moves the nearest atoms: 4 O by between 0.82 Å inwards and 0.25 Å outwards. That counts only the distance from the site, and the whole move is up to 1.44 Å. The distances that shorten by 0.4 Å or more, to under 3.6 Å, are 1 O–Si from 2.79 to 1.73 Å, 2 O–O from 2.60 to 1.44 Å, 1 Si–Si from 3.63 to 2.97 Å, 1 In–O from 3.99 to 3.01 Å, 1 In–O from 3.55 to 3.09 Å, 1 In–O from 3.99 to 3.42 Å and 6 more, which may include new bonds. One further Si atom moves by 0.8 Å.", "The crystal's gap in r²SCAN is 3.63 eV, and the vacancy leaves 2.0 electrons in it, about 0.5 eV above the valence band, and 4.0 electrons in it, about 1.4 eV above the valence band, and 2.0 electrons in it, about 1.9 eV above the valence band.", "A learned potential (PET-OMat) gave DFT its first guess. It also pushed the atoms around this vacancy to look for other minima, and the lowest that it reached in that way led DFT to a higher form. Six further starting structures for DFT had a new bond or two between the vacancy's anions. One of those gave the lowest form. Also relaxed: the same site from a starting structure with bonded anions, 0.35 eV higher (its largest move is O's 1.94 Å, its shortest new contact is O–O at 1.41 Å and its highest filled level lies about 1.9 eV above the valence band); the same site from a pushed guess, 0.53 eV higher (its largest move is O's 1.10 Å, its shortest new contact is O–O at 1.31 Å and its highest filled level lies about 1.2 eV above the valence band); the same site from a starting structure with bonded anions, 0.61 eV higher (its largest move is O's 0.86 Å, its shortest new contact is O–O at 1.31 Å and its highest filled level lies about 1.3 eV above the valence band); the same site from a starting structure with bonded anions, 0.83 eV higher; the same site from the undistorted crystal, 0.86 eV higher; the same site from a starting structure with bonded anions, 0.92 eV higher."]}, "run_times": {"this_property": ["The learned potential PET-OMat, relaxations of a supercell with a vacancy (87 atoms, 1 defect position): 2.4 min on 16 vCPUs (Intel Xeon).", "r²SCAN relaxation in a fixed cell, 12 runs (9 k-points): from 49 s (87 atoms, 7 steps) to 3.3 min (87 atoms, spin-polarised, 12 steps) on 16 vCPUs, summing to 19 min.", "r²SCAN single point, 18 runs (87 atoms): from 19 s (9 k-points) to 2.1 min (9 k-points, spin-polarised) on 16 vCPUs (AMD EPYC), summing to 15 min.", "r²SCAN single point, 2 runs (11 atoms): 7 s (72 k-points) and 9 s (128 k-points) on 4 vCPUs (AMD EPYC).", "r²SCAN single point, 4 runs (87 atoms, 9 k-points, spin-polarised): 2.6 to 5.0 min each on 16 vCPUs, summing to 15 min.", "Together these used 14 vCPU-hours.", "Its runs, timed or not, include those on the perfect crystal, but not any shared ones behind its element's energy."]}}